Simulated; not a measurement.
{"formula": "KErP4O12", "space_group": "P2_1", "property": "electric field gradients and quadrupole couplings", "method": {"name": "r²SCAN", "program": "our DFT code", "known_error": "In our tests on 74 crystals, 83 quadrupole couplings of various elements lay typically 10% from the measured ones, and within 25% four times in five, though small ones can be far off."}, "notes": ["The gradients are for atoms at rest. Vzz is the tensor's principal value of largest size. A coupling is the size of eQVzz/h, for the isotope's tabulated quadrupole moment Q (Stone, IAEA, INDC(NDS)-0833, 2021). A site's number counts its element's sites in the structure's order.", "Any hyperfine field from the 4f moments of Er is left out.", "The remaining notes are on the crystal's structure and ground state.", "Er is calculated as trivalent, with its 4f electrons held in the core, so their moment and levels are left out. Its PAW file is pslibrary's, regenerated with an added f projector that was set by agreement with VASP.", "The gap in r²SCAN is usually too narrow, but the 4f levels that are left out, above all Pr's and Tb's, can really lie inside a wide gap, and make the real one narrower still."], "caution": "Some of these results are doubtful; see the notes after them.", "values": {"sites": {"K": {"Vzz_1e21_V_per_m2": 2.57, "asymmetry": 0.76, "Vzz_axis": "at 80° to its shortest bond (to O)", "isotope": "39K", "quadrupole_coupling_size_MHz": 3.75, "highest_NQR_line_MHz": 2.04}, "Er": {"Vzz_1e21_V_per_m2": null}, "P1": {"Vzz_1e21_V_per_m2": -6.82, "asymmetry": 0.48}, "P2": {"Vzz_1e21_V_per_m2": -7.63, "asymmetry": 0.58}, "P3": {"Vzz_1e21_V_per_m2": -8.04, "asymmetry": 0.71}, "P4": {"Vzz_1e21_V_per_m2": -7.03, "asymmetry": 0.42}, "O1": {"Vzz_1e21_V_per_m2": 8.45, "asymmetry": 0.19, "isotope": "17O", "quadrupole_coupling_size_MHz": 5.23, "highest_NQR_line_MHz": 1.56}, "O2": {"Vzz_1e21_V_per_m2": 13.0, "asymmetry": 0.51, "isotope": "17O", "quadrupole_coupling_size_MHz": 8.07, "highest_NQR_line_MHz": 2.31}, "O3": {"Vzz_1e21_V_per_m2": 9.11, "asymmetry": 0.26, "isotope": "17O", "quadrupole_coupling_size_MHz": 5.64, "highest_NQR_line_MHz": 1.67}, "O4": {"Vzz_1e21_V_per_m2": 8.66, "asymmetry": 0.19, "isotope": "17O", "quadrupole_coupling_size_MHz": 5.36, "highest_NQR_line_MHz": 1.6}, "O5": {"Vzz_1e21_V_per_m2": 8.63, "asymmetry": 0.41, "isotope": "17O", "quadrupole_coupling_size_MHz": 5.34, "highest_NQR_line_MHz": 1.55}, "O6": {"Vzz_1e21_V_per_m2": 14.2, "asymmetry": 0.25, "isotope": "17O", "quadrupole_coupling_size_MHz": 8.78, "highest_NQR_line_MHz": 2.6}, "O7": {"Vzz_1e21_V_per_m2": 8.58, "asymmetry": 0.27, "isotope": "17O", "quadrupole_coupling_size_MHz": 5.31, "highest_NQR_line_MHz": 1.57}, "O8": {"Vzz_1e21_V_per_m2": 13.4, "asymmetry": 0.37, "isotope": "17O", "quadrupole_coupling_size_MHz": 8.27, "highest_NQR_line_MHz": 2.42}, "O9": {"Vzz_1e21_V_per_m2": 9.01, "asymmetry": 0.2, "isotope": "17O", "quadrupole_coupling_size_MHz": 5.58, "highest_NQR_line_MHz": 1.66}, "O10": {"Vzz_1e21_V_per_m2": 9.22, "asymmetry": 0.22, "isotope": "17O", "quadrupole_coupling_size_MHz": 5.71, "highest_NQR_line_MHz": 1.7}, "O11": {"Vzz_1e21_V_per_m2": 8.6, "asymmetry": 0.17, "isotope": "17O", "quadrupole_coupling_size_MHz": 5.33, "highest_NQR_line_MHz": 1.59}, "O12": {"Vzz_1e21_V_per_m2": 14.6, "asymmetry": 0.28, "isotope": "17O", "quadrupole_coupling_size_MHz": 9.06, "highest_NQR_line_MHz": 2.68}}}, "structure": {"cell": {"a": 7.218, "b": 8.259, "c": 7.816, "beta": 91.58}, "sites": [["K", "2a", 0.2336, -0.0115, 0.2805], ["Er", "2a", 0.2623, 0.3031, 0.7569], ["P", "2a", 0.0627, 0.9281, 0.9062], ["P", "2a", 0.1135, 0.5551, 0.4019], ["P", "2a", 0.4024, 0.7189, 0.9047], ["P", "2a", 0.5036, 0.9549, 0.6197], ["O", "2a", 0.0216, 0.7103, 0.3542], ["O", "2a", 0.0341, 0.413, 0.28], ["O", "2a", 0.0776, 0.4008, 0.9606], ["O", "2a", 0.111, 0.4989, 0.5822], ["O", "2a", 0.1786, 0.0759, 0.9281], ["O", "2a", 0.1895, 0.7703, 0.8967], ["O", "2a", 0.3343, 0.0579, 0.6159], ["O", "2a", 0.3219, 0.5684, 0.3412], ["O", "2a", 0.4124, 0.5552, 0.8274], ["O", "2a", 0.4795, 0.7475, 0.0808], ["O", "2a", 0.4634, 0.3545, 0.5351], ["O", "2a", 0.4897, 0.344, 0.2139]], "relaxed_in": "r²SCAN", "starting_structure": "a measured one from the Crystallography Open Database"}, "ground_state": {"method": "r²SCAN", "program": "our DFT code", "energy_above_hull_meV_per_atom": 5, "magnetic_order_without_4f_moments": "none"}, "notes_on_the_results": {"notes": ["In 10²¹ V/m², Vzz comes out as −4.48 (asymmetry 0.96) at Er. That isn't given as a value, since the 4f electrons are frozen as a round shell, which leaves out their own gradient.", "Where the asymmetry is near 1, Vzz's sign and axis say little.", "The remaining notes are on the crystal's structure and ground state.", "Its volume ends 5% smaller than in the measured structure from which it began, which is beyond the usual error.", "The crystal lies 5 meV per atom above another structure of this formula, a measured one (COD 1529787) in space group P2_1/c."]}, "run_times": {"this_property": ["Our DFT code, r²SCAN single point with electric field gradients (36 atoms, 90 k-points): 36 s on 16 vCPUs (AMD EPYC)."]}}